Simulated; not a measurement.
{"formula": "HoCrBr6", "space_group": "C2", "property": "relaxed structure and formation energy", "method": {"name": "r²SCAN+U+rVV10 (U = 1 eV on Cr)", "program": "our DFT code", "known_error": "On oxides and halides with a U in our tests, it missed measured formation enthalpies by 0.03 eV per atom and volumes by 2% on average. Its competing phases and elements may have used any of our builds. Put on one zero, their energies agreed within 0.13 meV per atom in nine of ten, but about one magnetic run in fifty ended in another state."}, "notes": ["The hull is built from a list of measured and predicted phases of these elements, in the same method. Most of those were relaxed by a learned potential and then loosely by DFT, which in a few left the potential's cell as it was.", "The energies of the metals with a U, and of O₂, F₂ and Cl₂, each have a shift that is fitted to measured formation enthalpies.", "A label such as Br1 counts that element's sites, in the structure's order.", "Through its 6 Br, Ho shares edges with 3 Cr. Through its 6 Br, Cr shares edges with 3 Ho.", "Our list of phases has no other structure of this formula, so none was compared.", "Ho is calculated as trivalent, with its 4f electrons held in the core, so their moment and levels are left out. Its PAW file is pslibrary's, regenerated with an added f projector that was set by agreement with VASP.", "Holding 4f in the core leaves false steps in formation energy from one lanthanide to the next. The energy above the hull mostly cancels these steps. A frozen 4f shell overstates the lanthanides' contraction. In our r²SCAN tests against measured cells, insulators' volumes were typically 2% too large with Pr or Nd and 1 to 2% too small with Dy to Tm, against 0.5% too large with Y, La or Lu.", "In our tests on five chlorides and bromides, the gap in r²SCAN with a U was up to 1.5 eV too narrow.", "r²SCAN+U+rVV10 can choose the wrong magnetic order, or give one to a crystal that really has none."], "caution": "Some of these results are doubtful; see the notes after them.", "structure": {"cell": {"a": 6.684, "b": 11.565, "c": 6.61, "beta": 109.46}, "sites": [["Ho", "2a", 0, 0, 0], ["Cr", "2a", 0, 0.3326, 0], ["Br", "4c", 0.2279, 0.3325, 0.7629], ["Br", "4c", 0.2296, 0.1799, 0.2445], ["Br", "4c", 0.2322, 0.4853, 0.2415]], "relaxed_in": "r²SCAN+U+rVV10 (U = 1 eV on Cr)", "before_relaxation": {"source": "a calculated one from the Open Quantum Materials Database", "space_group": "C2", "cell": {"a": 6.78, "b": 11.747, "c": 6.935, "beta": 109.67}, "sites": [["Ho", "2a", 0, 0, 0], ["Cr", "2a", 0, 0.3325, 0], ["Br", "4c", 0.2223, 0.3362, 0.7717], ["Br", "4c", 0.2228, 0.1806, 0.2332], ["Br", "4c", 0.2358, 0.4805, 0.2317]]}}, "values": {"formation_energy_eV_per_atom": -1.542, "energy_above_hull_meV_per_atom": 20, "band_gap_eV": 2.1, "gap_is_direct": false, "least_direct_gap_eV": 2.28, "density_g_per_cm3": 4.8, "volume_Å3_per_atom": 30.11, "magnetic_order_without_4f_moments": "ferromagnetic", "kind_of_order_is_decided_in_this_method": false, "net_moment_without_4f_moments_μB_per_formula_unit": 3.0, "dimensions_of_bonding": 2, "is_polar": true, "nearest_neighbours_Å": {"Cr–Br": 2.52, "Ho–Br": 2.76}, "neighbours": {"Ho": "6 Br (4 at 2.76 and 2 at 2.77 Å) [HoBr₆ octahedron, angles 82 to 94°]", "Cr": "6 Br (2 at 2.52, 2 at 2.53 and 2 at 2.54 Å) [CrBr₆ octahedron]", "Br1": "1 Cr at 2.52 Å and 1 Ho at 2.76 Å", "Br2": "1 Cr at 2.54 Å and 1 Ho at 2.76 Å", "Br3": "1 Cr at 2.53 Å and 1 Ho at 2.77 Å"}, "shortest_distances_of_other_pairs_Å": {"Ho–Cr": 3.85}, "lowest_mixture_of_other_formulas": [{"formula": "CrBr3", "space_group": "R-3", "share_of_atoms": 0.5, "formation_energy_eV_per_atom": -0.996, "structure_is_from": "the Materials Project"}, {"formula": "HoBr3", "space_group": "C2/m", "share_of_atoms": 0.5, "formation_energy_eV_per_atom": -2.129, "structure_is_by_analogy": true}], "energy_above_that_mixture_meV_per_atom": 20}, "notes_on_the_results": {"notes": ["DFT reaches this structure both by itself and after a learned potential has taken the relaxation's first steps. No distortion of lower symmetry was looked for, except any that an order of spins or orbitals brings, so the crystal may be unstable against one.", "The strongest bonds, judged by their lengths, form layers, and the shortest contact between those is Br–Br at 3.78 Å.", "The formation energy is relative to hcp Ho (taken without spin, though weak 5d moments would lower that metal by about 20 meV per atom in r²SCAN with 4f frozen), Cr's fitted energy and solid Br₂.", "The magnetic order is undecided, since the lowest states are too close to rank with confidence.", "The gap depends on the order: in r²SCAN+U+rVV10 and on the same k-points, another state, with opposed spins and no net moment, has a gap that is 0.19 eV wider.", "Occupations of the d shells' natural orbitals, out of 1 for each spin, with U = 1 eV on Cr: Cr, majority 0.99 × 3, 0.43, 0.42 and minority 0.26, 0.25, 0.07 × 3.", "The band gap is indirect, from the zone-boundary point k = (0, 1, 0) to the zone-boundary point k = (0, 1, 0.5). Both edges of the gap belong to the majority spin. The least direct gap within one spin lies at a point near k = (0.37, 0, −0.37). Here k is in the reciprocal axes of the conventional cell."]}, "run_times": {"relaxation_and_ground_state": ["The learned potential PET-OMat, first guess at the structure, which DFT may not use (8 atoms): 9 s on 4 vCPUs (AMD EPYC).", "Our DFT code, r²SCAN+U+rVV10 single point, 9 runs: from 7 s (8 atoms, 36 k-points, spin-polarised, light settings) to 13 s (16 atoms, 18 k-points, spin-polarised, light settings) on 4 vCPUs (AMD EPYC), summing to 83 s.", "Our DFT code, r²SCAN+U+rVV10 single point, 2 runs (16 atoms, spin-polarised, light settings): 10 s (24 k-points) and 15 s (18 k-points) on 16 vCPUs (Intel Xeon).", "Our DFT code, r²SCAN+U+rVV10 relaxation, 6 runs (spin-polarised): from 8 s (8 atoms, 36 k-points, 2 steps) to 33 s (16 atoms, 96 k-points, 2 steps) on 16 vCPUs (Intel Xeon), summing to 1.9 min.", "Our DFT code, r²SCAN+U+rVV10 single point with band energies, 3 runs (8 atoms, 192 k-points, spin-polarised): from 11 s (bands at 10 k-points) to 38 s (bands at 97 k-points) on 16 vCPUs, summing to 67 s.", "Together these used 60 vCPU-minutes."]}}